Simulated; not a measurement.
{"step": "CHCHCHC* → C2H2* + CHC*", "face": "C54-TiSi₂(131)", "about": "Part of a network of reactions for the thermal atomic layer deposition of TiSi2 on itself. The slab was cut from the crystal at rev-vdW-DF2's lattice (a = 4.805, b = 8.267, c = 8.541 Å), and is 7.5 Å thick, with its lowest 50% of atoms held and Si and Ti outermost. In rev-vdW-DF2 its surface energy is 10% above that of the lowest face that was tried, (111), at chemical potentials midway between those of the film's equilibria with its two neighbouring solids. In rev-vdW-DF2's tests of this slab with Cl, CO and an adatom, a finer k-mesh than the energies' moved an energy of adsorption by up to 0.01 eV (0.8%), a wider cell (where the site was the same) by 0.008 eV (0.5%), and more held layers by 0.01 eV (0.7%), where the percentages are of those energies' mean size. By rev-vdW-DF2's static energies this ending would take up more Si even at the film's Si-poor limit, so a lone fragment here binds to a face that would probably be partly covered. The film is taken to be this form of the crystal, though it may grow in another, or be amorphous.", "method": "Plane-wave PAW DFT in our DFT code. rev-vdW-DF2 made the structures and vibrations, from starts that learned potentials proposed, and r²SCAN+rVV10, optB88-vdW and RPBE are single points on those structures. optB88-vdW is close kin to rev-vdW-DF2, so their agreement shows little, and RPBE has no dispersion, so it binds large fragments too weakly. A star marks what is adsorbed. Each fragment is alone in its cell on a clean face, where a film that grows is crowded and rough. Energies are electronic, with no zero-point energy unless they say so. The slab is Ti24Si48, with its lowest 36 atoms held, in a cell of 1.11 nm² by 22.5 Å, with a dipole correction. Its k-mesh is 2×2 shifted for structures and 3×3 shifted for energies, which are extrapolated from a Gaussian smearing of 0.2 eV. Each energy had a search for lower electronic states. rev-vdW-DF2's also tested for a magnet, and the other methods have spin only where it found one. Wavenumbers are with the slab held still, so by the reduced mass the stretch of a bond to one of its atoms is too low, by up to about half where that atom is much the lighter. Reactants and products are each at their lowest found, and apart, from runs that aren't among those timed here. Atoms count as bonded within 1.22 times the sum of their covalent radii plus 0.1 Å, and hollows of different stacking aren't told apart.", "search": "The learned potential PET-MAD began 18 scans and 40 guesses with the bonds half made, and refined the lowest, which it also tried at 24 other places. Another learned potential climbed from 32 copies of the lowest tops. DFT tried 3 of the lowest paths, and a lower one may exist. Moves between sites and conformers are taken to be faster than the step. One calculator jumped between all these structures, which is the likely cause of any warning on its trajectory's energy.", "known_errors": ["Against 15 barriers of small molecules on Ru, Rh, Ir and NiAl, derived from measurements (three are those of functionals that match molecular beams, one of them RPBE), the mean absolute error was 0.41 eV (46% of the mean size) in rev-vdW-DF2, 0.50 (55%) in r²SCAN+rVV10, 0.35 (39%) in optB88-vdW and 0.16 (18%) in RPBE. On average rev-vdW-DF2 put the 7 from the gas 0.56 eV (77%) too low, the 5 splittings on the surface 0.29 eV (31%) too low and the 3 recombinations 0.28 eV (22%) too high. In rev-vdW-DF2, 29 differences between them of over 0.2 eV (0.87 on average) were 58% off, and 86% had the right sign. So rev-vdW-DF2 missed our pass mark (0.2 eV and 25%, with differences under 50% off and 85% right in sign). RPBE met it. Trends between faces are barely tested. No measured case had a halogen, a precursor or a large ligand, or was on Mo or a silicide.", "A random 162 steps were searched again on PET-MAD alone, about three times as hard and from another seed. In rev-vdW-DF2 its top was over 0.1 eV lower (about 14% of a typical barrier) in 24, and that much higher in 11. Only 10 of the lower ones were converged saddles that lead to the products, and those were at most 0.5 eV lower.", "As a test of the program alone, VASP made r²SCAN+rVV10 single points on the same structures for 1099 steps of smaller fragments without spin. Its barriers differed from our DFT code's by a mean 0.004 eV (0.6% of their mean size), and by at most 0.03."], "outcome": "The top is a saddle that was converged on DFT's forces, with a negative curvature along its mode. DFT relaxations from its two sides gave the structures before and after it. Those could stop at 0.05 eV/Å, so either may be a shelf and no true minimum.", "top_above_the_reactants_eV": {"rev-vdW-DF2": 1.93, "r²SCAN+rVV10": 1.94, "optB88-vdW": 1.85, "RPBE": 2.02, "range": "0.17 eV, 9% of their mean size (0.09 eV without RPBE)"}, "reaction_energy_eV": {"rev-vdW-DF2": 0.53, "r²SCAN+rVV10": 0.51, "optB88-vdW": 0.53, "RPBE": 0.5, "range": "0.03 eV, 6% of their mean size (0.02 eV without RPBE)", "signs": "agree"}, "rates": {"about": "By transition-state theory, at kT/h over the highest in free energy of the top and the two sides, with no tunnelling, diffusion or count of equivalent paths. Where two fragments meet, a constant is per site, and is to be multiplied by both coverages. The adsorbate's atoms vibrate harmonically on a rigid slab, with imaginary modes and those under 50 cm⁻¹ raised to that, which understates the entropy of what is loosely bound.", "°C": [200, 300, 400], "forward": {"rev-vdW-DF2_zero_point_change_to_the_top_eV": -0.12, "rev-vdW-DF2_prefactor_over_the_top_at_300_°C_per_s": "1.1e+13", "log10_rate_constant_per_s": {"rev-vdW-DF2": [-6.3, -2.9, -0.4], "r²SCAN+rVV10": [-6.5, -3.0, -0.5], "optB88-vdW": [-5.5, -2.2, 0.2], "RPBE": [-7.2, -3.6, -1.1], "range": [1.7, 1.4, 1.3], "range_without_RPBE": [1.0, 0.8, 0.7]}}, "backward": {"rev-vdW-DF2_zero_point_change_to_the_top_eV": -0.01, "rev-vdW-DF2_prefactor_over_the_top_at_300_°C_per_s": "5.3e+12", "log10_rate_constant_per_s": {"rev-vdW-DF2": [-2.0, 0.6, 2.4], "r²SCAN+rVV10": [-2.4, 0.2, 2.1], "optB88-vdW": [-1.3, 1.2, 2.9], "RPBE": [-3.3, -0.5, 1.5], "range": [2.0, 1.7, 1.4], "range_without_RPBE": [1.1, 1.0, 0.8]}}}, "in_rev-vdW-DF2": {"apart": {"CHCHCHC*": "C to 2 Si and 2 Ti; C to 1 Ti (×2); C to 1 Si and 2 Ti", "C2H2*": "C to 1 Si and 1 Ti (×2)", "CHC*": "C to 2 Si and 1 Ti; C to 1 Si and 1 Ti"}, "along_the_path": {"before": {"eV_against_the_top_on_the_structures_mesh": -1.32, "parting_C2–C4_Å": 1.4, "bonded": "C to 2 Si and 2 Ti; C to 1 Ti (×2); C to 2 Si and 1 Ti; H to 1 Ti"}, "top": {"eV_against_the_top_on_the_structures_mesh": 0.0, "parting_C2–C4_Å": 2.13, "bonded": "C to 2 Si and 1 Ti; C to 1 Ti; C to 1 Si and 1 Ti (×2)"}, "after": {"eV_against_the_top_on_the_structures_mesh": -0.51, "parting_C2–C4_Å": 3.42, "bonded": "C to 2 Si and 2 Ti; C to 1 Ti; C to 1 Si and 1 Ti (×2)"}}, "at_the_top": {"bonds_to_the_slab_Å": {"C1–Si(s)": [1.87, 1.91], "C1–Ti(s)": [2.26], "C2–Ti(s)": [2.05], "C4–Si(s)": [1.99], "C4–Ti(s)": [2.53], "C6–Si(s)": [1.85], "C6–Ti(s)": [2.29]}, "own_bonds_Å": {"C1–C2": 1.41, "C2–H3": 1.09, "C4–H5": 1.1, "C4–C6": 1.46, "C6–H7": 1.1}, "bader_charge_e": -3.42, "bader_charges_e": {"C1": -1.54, "C2": -0.32, "H3": 0.07, "C4": -0.69, "H5": 0.03, "C6": -1.0, "H7": 0.03}, "work_function_eV": {"clean": 4.38, "with_it": 4.21}, "d_band_centre_of_the_bonded_atoms_when_clean_eV": 0.95, "largest_move_of_a_slab_atom_Å": 0.73, "wavenumbers_cm-1": "306i 217 273 351 366 378 461 490 568 616 622 676 910 975 1042 1116 1177 1206 2958 2978 3041", "structure_Å": "C1 0.00 0.00 0.63; C2 0.95 -0.42 1.57; H3 0.92 -0.33 2.66; C4 2.94 0.18 1.08; H5 3.39 -0.39 1.91; C6 3.01 1.63 1.23; H7 3.11 2.04 2.25; Si(s) 0.79 0.75 -0.90; Si(s) -1.81 -0.55 0.31; Ti(s) 1.49 -1.56 -0.05; Si(s) 3.63 -0.45 -0.67; Si(s) 2.36 2.79 -0.05; Ti(s) 4.95 1.59 0.00"}}, "run_times": ["a search for a fragment's poses with the learned potential PET-MAD (79 atoms): 525 s on 16 vCPUs (Intel Xeon).", "a search for a step's saddles with the learned potential PET-MAD (79 atoms): 575 s on 16 vCPUs (AMD EPYC).", "rev-vdW-DF2 search for a saddle and its ends in our DFT code, with the learned potential PET-MAD choosing the steps, 2 runs (79 atoms): 500 to 983 s each on 16 vCPUs (AMD EPYC, Intel Xeon).", "rev-vdW-DF2 relaxation of a slab in our DFT code (72 atoms): 31 s on 16 vCPUs (AMD EPYC).", "rev-vdW-DF2 single point on a slab in our DFT code, with a search for lower electronic states, 3 runs (72 to 79 atoms): 17 to 205 s each on 16 vCPUs (AMD EPYC, Intel Xeon).", "r²SCAN+rVV10 single point on a slab in our DFT code, with a search for lower electronic states, 2 runs (72 to 79 atoms): 72 to 97 s each on 16 vCPUs (AMD EPYC).", "optB88-vdW single point on a slab in our DFT code, with a search for lower electronic states, 2 runs (72 to 79 atoms): 41 to 96 s each on 16 vCPUs (AMD EPYC, Intel Xeon).", "RPBE single point on a slab in our DFT code, with a search for lower electronic states, 2 runs (72 to 79 atoms): 38 s each on 16 vCPUs (AMD EPYC, Intel Xeon).", "searches for saddles and their ends with a learned potential, and not DFT (79 atoms): 22 s on one shared H100.", "rev-vdW-DF2 force constants of an adsorbate by finite differences in our DFT code, 2 runs (79 atoms): 268 to 341 s each on 16 vCPUs (AMD EPYC, Intel Xeon)."]}